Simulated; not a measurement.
{"formula": "Ba3Mg4Ge4", "space_group": "Immm", "property": "optical response and colour of a metal", "method": {"name": "r²SCAN", "program": "dft", "known_error": "In our tests on 21 metals, its reflectance near 633 nm missed the measured one by 4 percentage points in the median, but by 19 to 28 in copper, TiN and AuAl₂, and in an earlier test by 38 in VN."}, "notes": ["The spectrum is that of independent particles, without local fields or spin–orbit coupling. The free electrons' damping isn't calculated, but taken as 0.1 eV. The transitions between bands are smeared by 0.1 eV, and their lifetimes, which would smooth peaks and dips, are left out.", "A reflectance is a flat surface's at normal incidence, and the colour is that of its mirror reflection in daylight. They and ε are means over polarisations. The film is free-standing and has that mean ε, and the sunlight is AM1.5G. The sphere is far smaller than the wavelength, and a value for a range is a mean over photon energy."], "caution": "Some of these results are doubtful; see the notes after them.", "values": {"unscreened_plasma_energy_of_free_electrons_eV": null, "polarisation_of_plasmon_and_onset": "none, as they are those of the mean ε", "lowest_plasmon_eV": null, "interband_onset_eV": null, "reflectance_percent": {"450 nm": 58, "550 nm": 54, "633 nm": 50, "650 nm": 50}, "permittivity_at_633_nm": {"ε1": 18, "ε2": 21}, "interband_ε2": {"0.5 eV": 2.3, "0.75 eV": 5.5, "1 eV": 6.8, "1.25 eV": 11, "1.5 eV": 14, "2 eV": 21, "3 eV": 20, "5 eV": 6.0}, "colour_CIELAB": {"L*": 78, "a*": -2, "b*": -5, "C*": 5}, "sunlight_absorbed_by_an_opaque_piece_percent": 50, "daylight_through_a_10_nm_film_percent": 16, "width_of_hyperbolic_range_eV": 0.0, "absorption_of_a_small_sphere_in_water_um2_per_um3": {"400 to 700 nm": 9.0, "700 to 1350 nm": 2.1}, "mean_interband_ε2_from_800_to_2500_nm": 7.9}, "structure": {"cell": {"a": 4.903, "b": 7.51, "c": 15.842}, "sites": [["Ba", "2a", 0, 0, 0], ["Ba", "4j", 0.5, 0, 0.3802], ["Mg", "8l", 0, 0.2981, 0.3292], ["Ge", "4h", 0, 0.1756, 0.5], ["Ge", "4i", 0, 0, 0.2182]], "relaxed_in": "r²SCAN", "starting_structure": "a calculated one from the Alexandria database"}, "ground_state": {"method": "r²SCAN", "program": "dft", "energy_above_hull_meV_per_atom": 57, "magnetic_order": "none"}, "notes_on_the_results": {"notes": ["In this method it is a semimetal, whose few free carriers depend on how the Fermi level is smeared. Their plasma energy comes out about 0.8 eV (1.1 along a, 0.7 along b and 0.4 along c), which is too rough to count as a value, and the plasmon gets none either.", "Up to 8 eV, the mean ε₂ of the transitions between bands has a local peak of 29 at 2.5 eV. It is already over 1 at 0.3 eV, the lowest energy that is looked at, so no onset is given.", "At 633 nm, depending on the polarisation, it reflects 51% along a, 51% along b and 48% along c, a contrast of 3 points.", "The absorption of a small sphere of it in water has no strong, clear peak between 0.5 and 5 eV, but rises to 90 μm² per μm³ by 5 eV. The sphere's plasmon needs ε₁ near −3.5 and a small ε₂.", "From 2.63 eV to 3.11 eV, ε₁ is negative for one polarisation and positive for another. But to count as hyperbolic it has to be larger in size than ε₂ in both, and no such range is 0.05 eV wide. Within that stretch it comes nearest at 2.96 eV, where ε is −8.8 + 18i along a, −6.3 + 26i along b and 1.4 + 17i along c.", "The remaining notes are on the crystal's structure and ground state.", "The ground state's bands, in r²SCAN, touch or overlap only slightly, and that functional can close a real gap."]}, "run_times": {"this_property": ["r²SCAN single point with independent-particle optics (11 atoms, 192 k-points, 96-point k-mesh for the optics, 160 bands, k·p interpolation between the k-points): 1.7 min on 4 vCPUs (AMD EPYC)."]}}